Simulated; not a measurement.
{"series": "AlN with n Zn on cation sites and n Hf on cation sites, in a cell of 48 formula units, as a film at +2% strain", "what_changes": "the number n", "about": "These values are gathered from the members' own records, and the series may have further members that aren't given here. A pair of members is compared in the methods that have both. The methods disagree on it if two put it in opposite orders, each by more than any stated margin, and it's otherwise too close to tell if one is within that margin. Signs are counted likewise. A percentage is null where the mean size is within the margin. Agreement between methods doesn't show that they're right.", "quantities": [{"quantity": "the wurtzite phase's gap, in eV", "methods_and_checks": ["DFT, from structures that the learned potential PET-MAD proposed. Each semilocal functional has its own relaxations, and any other method is a single point on those of r²SCAN+rVV10. A film is a bulk cell, strained from its own composition's stress-free wurtzite phase. The gap counts a defect's level. The nearest checks against measurements follow. The HSE06 gap, against AlScN, AlBN, AlYN and ZnMgO films: 12% off on 13 values (mark 10%); the changes are 39% off; 7 of 8 go the right way. This missed our marks."], "members": [{"member": "n = 0 (Al48N48)", "r²SCAN+rVV10": 4.47, "r²SCAN": 4.48, "PBEsol": 3.7, "LDA": 4.0, "HSE06": 5.2, "G₀W₀@r²SCAN": 5.96}, {"member": "n = 4 (Al40Zn4Hf4N48)", "r²SCAN+rVV10": 2.88, "r²SCAN": 2.91, "PBEsol": 2.47, "LDA": 2.45, "HSE06": 3.7}, {"member": "n = 8 (Al32Zn8Hf8N48)", "r²SCAN+rVV10": 2.44, "r²SCAN": 2.48, "PBEsol": 2.05, "LDA": 1.98, "HSE06": 3.28}], "agreement": {"margin": 0.03, "all methods": {"on_each_member's_sign": {"agree": 3, "disagree": 0}, "on_each_pair's_order": {"agree": 3, "disagree": 0}}, "r²SCAN against r²SCAN+rVV10": {"on_each_member's_sign": {"agree": 3, "disagree": 0}, "on_each_pair's_order": {"agree": 3, "disagree": 0}, "mean_difference": 0.0267, "mean_absolute_difference_as_percent_of_the_mean_size": 0.8, "mean_absolute_difference_in_changes_between_members_as_percent_of_their_mean_size": 1.5}, "PBEsol against r²SCAN+rVV10": {"on_each_member's_sign": {"agree": 3, "disagree": 0}, "on_each_pair's_order": {"agree": 3, "disagree": 0}, "mean_difference": -0.523, "mean_absolute_difference_as_percent_of_the_mean_size": 16.0, "mean_absolute_difference_in_changes_between_members_as_percent_of_their_mean_size": 18.7}, "LDA against r²SCAN+rVV10": {"on_each_member's_sign": {"agree": 3, "disagree": 0}, "on_each_pair's_order": {"agree": 3, "disagree": 0}, "mean_difference": -0.453, "mean_absolute_difference_as_percent_of_the_mean_size": 13.9, "mean_absolute_difference_in_changes_between_members_as_percent_of_their_mean_size": 2.0}, "HSE06 against r²SCAN+rVV10": {"on_each_member's_sign": {"agree": 3, "disagree": 0}, "on_each_pair's_order": {"agree": 3, "disagree": 0}, "mean_difference": 0.797, "mean_absolute_difference_as_percent_of_the_mean_size": 24.4, "mean_absolute_difference_in_changes_between_members_as_percent_of_their_mean_size": 5.4}}}, {"quantity": "the barrier to uniform reversal by the layered hexagonal structure, in meV per formula unit", "methods_and_checks": ["DFT, from structures that the learned potential PET-MAD proposed. Each semilocal functional has its own relaxations, and any other method is a single point on those of r²SCAN+rVV10. A film is a bulk cell, strained from its own composition's stress-free wurtzite phase. A barrier is its top over the starting state, so it leaves out the larger climb from any lower structure on the way. Barriers have no measured values. The nearest checks against measurements follow, for r²SCAN+rVV10. The steepest slope of a uniform reversal's energy against its polarisation, in stress-free cells, against alloy films' coercive fields: 4.0 times as large on 9 values (mark 50%). This missed our marks. In clamped AlScN it's 6 times. Films switch by nuclei and moving walls. That slope's relative changes, against those of coercive fields: the changes are 39% off; 12 of 14 go the right way. This met our marks."], "members": [{"member": "n = 0 (Al48N48)", "r²SCAN+rVV10": 282.4, "r²SCAN": 290.3, "PBEsol": 250.1, "LDA": 252.0, "HSE06": 280.7, "RPA@r²SCAN": 287.3}, {"member": "n = 4 (Al40Zn4Hf4N48)", "r²SCAN+rVV10": 228.7, "r²SCAN": 236.0, "PBEsol": 197.7, "LDA": 199.5, "HSE06": 231.1}, {"member": "n = 8 (Al32Zn8Hf8N48)", "r²SCAN+rVV10": 199.3, "r²SCAN": 207.1, "PBEsol": 170.4, "LDA": 171.4, "HSE06": 206.2}], "agreement": {"margin": 2.0, "all methods": {"on_each_member's_sign": {"agree": 3, "disagree": 0}, "on_each_pair's_order": {"agree": 3, "disagree": 0}}, "r²SCAN against r²SCAN+rVV10": {"on_each_member's_sign": {"agree": 3, "disagree": 0}, "on_each_pair's_order": {"agree": 3, "disagree": 0}, "mean_difference": 7.67, "mean_absolute_difference_as_percent_of_the_mean_size": 3.2, "mean_absolute_difference_in_changes_between_members_as_percent_of_their_mean_size": 0.7}, "PBEsol against r²SCAN+rVV10": {"on_each_member's_sign": {"agree": 3, "disagree": 0}, "on_each_pair's_order": {"agree": 3, "disagree": 0}, "mean_difference": -30.7, "mean_absolute_difference_as_percent_of_the_mean_size": 13.0, "mean_absolute_difference_in_changes_between_members_as_percent_of_their_mean_size": 4.1}, "LDA against r²SCAN+rVV10": {"on_each_member's_sign": {"agree": 3, "disagree": 0}, "on_each_pair's_order": {"agree": 3, "disagree": 0}, "mean_difference": -29.2, "mean_absolute_difference_as_percent_of_the_mean_size": 12.3, "mean_absolute_difference_in_changes_between_members_as_percent_of_their_mean_size": 3.0}, "HSE06 against r²SCAN+rVV10": {"on_each_member's_sign": {"agree": 3, "disagree": 0}, "on_each_pair's_order": {"agree": 3, "disagree": 0}, "mean_difference": 2.53, "mean_absolute_difference_as_percent_of_the_mean_size": 1.5, "mean_absolute_difference_in_changes_between_members_as_percent_of_their_mean_size": 10.3}}}, {"quantity": "the barrier on the lowest free path found, in meV per formula unit", "methods_and_checks": ["DFT, from structures that the learned potential PET-MAD proposed. Each semilocal functional has its own relaxations, and any other method is a single point on those of r²SCAN+rVV10. A film is a bulk cell, strained from its own composition's stress-free wurtzite phase. A barrier is its top over the starting state, so it leaves out the larger climb from any lower structure on the way. On a free path the rows of atoms needn't reverse in step, so its barrier depends on the cell's size. The main method is r²SCAN+rVV10. The other methods have only the saddle that is highest in the main one. Barriers have no measured values. The nearest checks against measurements follow, for r²SCAN+rVV10. The steepest slope of a uniform reversal's energy against its polarisation, in stress-free cells, against alloy films' coercive fields: 4.0 times as large on 9 values (mark 50%). This missed our marks. In clamped AlScN it's 6 times. Films switch by nuclei and moving walls. That slope's relative changes, against those of coercive fields: the changes are 39% off; 12 of 14 go the right way. This met our marks."], "members": [{"member": "n = 0 (Al48N48)", "r²SCAN+rVV10": 86.8, "r²SCAN": 83.9, "PBEsol": 84.0, "LDA": 87.0, "HSE06": 84.4}, {"member": "n = 4 (Al40Zn4Hf4N48)", "r²SCAN+rVV10": 71.5, "r²SCAN": 69.6, "PBEsol": 68.5, "LDA": 70.6, "HSE06": 69.7}, {"member": "n = 8 (Al32Zn8Hf8N48)", "r²SCAN+rVV10": 65.1, "r²SCAN": 63.1, "PBEsol": 62.3, "LDA": 64.3, "HSE06": 62.5}], "agreement": {"margin": 2.0, "all methods": {"on_each_member's_sign": {"agree": 3, "disagree": 0}, "on_each_pair's_order": {"agree": 3, "disagree": 0}}, "r²SCAN against r²SCAN+rVV10": {"on_each_member's_sign": {"agree": 3, "disagree": 0}, "on_each_pair's_order": {"agree": 3, "disagree": 0}, "mean_difference": -2.27, "mean_absolute_difference_as_percent_of_the_mean_size": 3.0, "mean_absolute_difference_in_changes_between_members_as_percent_of_their_mean_size": 4.6}, "PBEsol against r²SCAN+rVV10": {"on_each_member's_sign": {"agree": 3, "disagree": 0}, "on_each_pair's_order": {"agree": 3, "disagree": 0}, "mean_difference": -2.87, "mean_absolute_difference_as_percent_of_the_mean_size": 3.8, "mean_absolute_difference_in_changes_between_members_as_percent_of_their_mean_size": 0.9}, "LDA against r²SCAN+rVV10": {"on_each_member's_sign": {"agree": 3, "disagree": 0}, "on_each_pair's_order": {"agree": 3, "disagree": 0}, "mean_difference": -0.5, "mean_absolute_difference_as_percent_of_the_mean_size": 0.9, "mean_absolute_difference_in_changes_between_members_as_percent_of_their_mean_size": 5.1}, "HSE06 against r²SCAN+rVV10": {"on_each_member's_sign": {"agree": 3, "disagree": 0}, "on_each_pair's_order": {"agree": 3, "disagree": 0}, "mean_difference": -2.27, "mean_absolute_difference_as_percent_of_the_mean_size": 3.0, "mean_absolute_difference_in_changes_between_members_as_percent_of_their_mean_size": 3.7}}}, {"quantity": "the polarisation that reverses by the layered hexagonal structure, in μC/cm²", "methods_and_checks": ["DFT, from structures that the learned potential PET-MAD proposed. Each semilocal functional has its own relaxations, and any other method is a single point on those of r²SCAN+rVV10. A film is a bulk cell, strained from its own composition's stress-free wurtzite phase. The nearest checks against measurements follow, for r²SCAN+rVV10. The polarisation, against the remanent one of AlScN, AlBN, AlYN, AlGdN, GaScN and ZnMgO films: 7% off on 15 values (mark 10%); the changes are 37% off; 6 of 6 go the right way. This met our marks."], "members": [{"member": "n = 0 (Al48N48)", "r²SCAN+rVV10": 125.6, "r²SCAN": 125.4, "PBEsol": 124.0, "LDA": 126.0}, {"member": "n = 4 (Al40Zn4Hf4N48)", "r²SCAN+rVV10": 115.2, "r²SCAN": 115.4, "PBEsol": 113.6, "LDA": 115.2}, {"member": "n = 8 (Al32Zn8Hf8N48)", "r²SCAN+rVV10": 108.8, "r²SCAN": 109.3, "PBEsol": 107.3, "LDA": 108.3}], "agreement": {"margin": 0.3, "all methods": {"on_each_member's_sign": {"agree": 3, "disagree": 0}, "on_each_pair's_order": {"agree": 3, "disagree": 0}}, "r²SCAN against r²SCAN+rVV10": {"on_each_member's_sign": {"agree": 3, "disagree": 0}, "on_each_pair's_order": {"agree": 3, "disagree": 0}, "mean_difference": 0.167, "mean_absolute_difference_as_percent_of_the_mean_size": 0.3, "mean_absolute_difference_in_changes_between_members_as_percent_of_their_mean_size": 4.2}, "PBEsol against r²SCAN+rVV10": {"on_each_member's_sign": {"agree": 3, "disagree": 0}, "on_each_pair's_order": {"agree": 3, "disagree": 0}, "mean_difference": -1.57, "mean_absolute_difference_as_percent_of_the_mean_size": 1.3, "mean_absolute_difference_in_changes_between_members_as_percent_of_their_mean_size": 0.6}, "LDA against r²SCAN+rVV10": {"on_each_member's_sign": {"agree": 3, "disagree": 0}, "on_each_pair's_order": {"agree": 3, "disagree": 0}, "mean_difference": -0.0333, "mean_absolute_difference_as_percent_of_the_mean_size": 0.3, "mean_absolute_difference_in_changes_between_members_as_percent_of_their_mean_size": 5.4}}}]}